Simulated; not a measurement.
{"formula": "Cs2KCu3P2", "space_group": "R-3m", "property": "refractive index and optical absorption", "method": {"name": "r²SCAN+rVV10 by independent particles, moved to HSE06's gap, without excitons, local fields, phonons or spin–orbit coupling", "program": "dft", "known_error": "In our tests on 54 crystals with direct gaps over 1.2 eV, it missed the refractive index measured below the gap by 3% on average, while Abbe numbers were about a quarter too high, and absorption near the edge was often only half the measured."}, "notes": ["The onsets share the error of HSE06's gap. In our tests on 80 compounds of Cu or Ag, HSE06 missed the measured gap by 0.35 eV on average, and was usually too narrow.", "Coordinates of k are in the reciprocal axes of the conventional cell.", "The remaining notes are on the crystal's structure and ground state.", "The gap in r²SCAN+rVV10 is typically 20 to 30% too narrow, by our tests."], "values": {"refractive_index_at_long_wavelengths": 2.53, "electronic_permittivity": 6.38, "refractive_index_at_589_nm": 2.99, "refractive_index_at_589_nm_by_polarisation": {"across c": 3.1, "along c": 2.74}, "birefringence_at_long_wavelengths": 0.16, "birefringence_at_589_nm": 0.367, "abbe_number": null, "onset_of_direct_absorption_at_1_per_μm_eV": 2.17, "onset_above_band_gap_eV": 0.06, "onset_of_direct_absorption_at_10_per_μm_eV": 2.53, "direct_absorption_at_589_nm_per_μm": 0, "efficiency_of_an_ideal_solar_cell_0.5_μm_thick_by_direct_absorption_percent": 16.8}, "structure": {"cell": {"a": 6.097, "c": 20.163}, "sites": [["Cs", "6c", 0, 0, 0.4074], ["K", "3a", 0, 0, 0], ["Cu", "9d", 0.5, 0, 0.5], ["P", "6c", 0, 0, 0.2339]], "relaxed_in": "r²SCAN+rVV10", "starting_structure": "a calculated one from the Open Quantum Materials Database"}, "ground_state": {"method": "r²SCAN+rVV10", "program": "dft", "energy_above_hull_meV_per_atom": 69, "magnetic_order": "none"}, "notes_on_the_results": {"notes": ["Every transition is moved up by 0.53 eV, which makes the least direct gap 2.11 eV, as in HSE06. That is also its band gap.", "The transition across r²SCAN+rVV10's least direct gap, at the zone-boundary point k = (0, 0.5, 1), is weak: its Kane energy 2|p|²/m is 0.33 eV, as a mean over polarisations (0.35 across c and 0.30 along c). The first transition at that point whose mean Kane energy is 1 eV or more lies 0.62 eV higher.", "Some polarisation reaches 1 per μm at 2.16 eV, and at 2.45 eV all of them do, a spread of 0.28 eV. By axis, it is first reached at 2.16 eV across c and 2.45 eV along c. In between, the strongest absorption falls back to 0.95 per μm, at 2.34 eV.", "Up to 9 eV, the mean ε₂, smoothed by 0.1 eV, has peaks of 6.9 at 3.3 eV, 9.0 at 4.7 eV and 4.9 at 6.3 eV.", "The mean index rises by 0.8866 from 656 to 486 nm, for an Abbe number of 2.2, which doesn't count, since the crystal absorbs at or near those wavelengths.", "Sunlight (AM1.5G) offers 12.4 mA/cm² above the band gap of 2.11 eV, of which a film 500 nm thick on a mirror, with no reflection at its front, absorbs 10.1. With only the radiative loss of a perfect absorber with that gap, a film's efficiency would be 16.8%."]}, "run_times": {"this_property": ["HSE06 single point with band energies (8 atoms, 108 k-points, bands at 4 k-points): 31 s on 16 vCPUs (Intel Xeon).", "r²SCAN+rVV10 single point with independent-particle optics (8 atoms, 108 k-points, 87 bands, k·p interpolation between the k-points): 48 s on 4 vCPUs (Intel Xeon).", "r²SCAN+rVV10 single point with independent-particle optics (8 atoms, 108 k-points, 1 k-point for the optics, 15 empty bands): 28 s on 4 vCPUs (Intel Xeon).", "Together these used 13 vCPU-minutes."]}}